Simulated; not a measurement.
{"material": "amorphous Hf₅₄Si₄₆ oxide", "family": "amorphous high-κ oxides", "design": {"base": "Hf", "second": "Si", "second_percent": 46, "third": null, "third_percent": 0, "fourth": null, "fourth_percent": 0, "nitrogen": 0}, "nominal_atomic_percent": {"Hf": 18.0, "O": 66.67, "Si": 15.33}, "method": "One cell of this glass, which learned potentials quenched from the melt and DFT then relaxed. One cell's values scatter about the glass's. Springs kept the hot anions from pairing. So fast a quench leaves more disorder than a real glass has, and the composition may really crystallise or unmix. VASP then calculated the cells in r²SCAN+rVV10 at one k-point, without spin. A cell counts as relaxed if no force is over 0.15 eV/Å. A learned potential proposes how the ions follow a strain or a field, and directions in which it slides are pinned. That can leave one cell's modulus a fifth too high. The moduli are Voigt's averages, an upper bound. Neighbours are counted within 1.32 times the cation's usual distance to its three nearest anions, and their means are over the cations. The mean bond length averages each kind of bond's median. The formation energy is from the elements' crystals and molecules, whose runs had their own cutoff and k-meshes, with no correction. The electrons' responses are plain r²SCAN's. The spectrum is of independent electrons on a finer mesh, with the empty bands raised by HSE06's shift. Tauc's line is fitted where α is 30,000 to 200,000 per cm, and no gap is given where it ends well below the cells' lowest transitions. The index is at 633 nm, from ε∞ in a finite field, with that spectrum's dispersion.", "check_against_measurements": {"summary": "Against measurements on dense films and bulk glasses of oxides and oxynitrides, this method's mean error, and its root-mean-square error in a change, were: density 1% low and 5% (45 cases); Young's modulus 18% low and 21% (29 cases); index 1% high and 3% (34 cases); dielectric constant κ 3% low and 37% (76 cases); Tauc gap 13% low and 23% (31 cases, and 1 with no value). Over amorphous materials of all sorts, they were 1% high and 2% for 50 bond lengths, and 1% high and 13% for 53 coordination numbers. No formation energy or thermal conductivity was compared.", "properties": {"density": {"bar": "met", "least_change_taken_as_resolved": "12%"}, "Young's modulus": {"bar": "missed, with an error in a change of 21% (23% among films), against a bar of 11% and 64% for predicting no change", "least_change_taken_as_resolved": "26%"}, "refractive index": {"bar": "missed, with an error in a change of 4.1% among films, against a bar of 3.5% and 19% for predicting no change", "least_change_taken_as_resolved": "7%"}, "dielectric constant κ": {"bar": "missed, with an error in a change of 37% (45% among films), against a bar of 15% and 90% for predicting no change", "least_change_taken_as_resolved": "57%"}, "Tauc gap": {"bar": "missed, with an error in a change of 23%, against a bar of 9% and 39% for predicting no change", "least_change_taken_as_resolved": "26%"}, "mean bond length": {"bar": "missed, with an error in a change of 2.7% among films, against a bar of 2% and 22% for predicting no change", "least_change_taken_as_resolved": "4%"}, "mean coordination number": {"bar": "missed, with an error in a change of 13% (15% among films), against a bar of 10% and 69% for predicting no change", "least_change_taken_as_resolved": "17%"}}}, "atoms_in_the_cell": {"Hf": 18, "O": 68, "Si": 16}, "density_g_per_cm3": 5.583, "youngs_modulus_gpa": 92.849, "mean_coordination": 5.118, "mean_bond_length_angstrom": 1.92, "formation_energy_ev_per_atom": -3.299, "static_dielectric_constant": 9.165, "refractive_index": 1.762, "tauc_gap_ev": 5.597, "bulk_modulus_gpa": 73.788, "shear_modulus_gpa": 35.98, "electronic_dielectric_constant": 3.039, "hse06_gap_between_levels_at_gamma_ev": 5.768, "failures": [], "structure_from_the_learned_potential": {"cubic_cell_side_angstrom": 11.263, "positions_angstrom": {"Hf": [[1.314, 8.167, 3.235], [4.564, 1.502, 4.642], [11.26, 4.611, 10.81], [1.306, 0.888, 4.347], [0.097, 7.576, 9.279], [8.526, 4.505, 4.362], [3.969, 0.504, 7.707], [5.35, 7.704, 11.038], [1.268, 2.01, 1.543], [8.185, 5.972, 1.164], [3.601, 6.793, 7.663], [6.209, 8.856, 7.93], [6.601, 1.6, 1.688], [4.685, 11.094, 10.706], [5.443, 4.554, 3.578], [0.562, 5.778, 6.817], [3.067, 3.597, 6.557], [4.228, 10.2, 2.386]], "O": [[6.823, 4.486, 5.161], [8.614, 2.155, 9.768], [6.39, 1.029, 10.708], [1.759, 7.365, 7.961], [8.994, 2.641, 3.942], [11.045, 1.219, 2.841], [0.751, 6.758, 11.02], [4.217, 3.54, 4.979], [10.201, 8.572, 3.635], [5.375, 9.397, 0.854], [0.188, 5.461, 8.781], [4.401, 4.962, 7.996], [1.032, 3.675, 6.923], [3.917, 2.642, 8.145], [3.465, 7.201, 0.197], [11.155, 2.904, 9.839], [0.205, 3.565, 1.228], [2.929, 8.229, 5.153], [7.294, 4.956, 2.722], [8.383, 0.882, 2.143], [11.248, 1.837, 5.419], [7.057, 8.789, 9.979], [2.254, 4.919, 0.186], [9.437, 5.128, 11.22], [5.822, 2.493, 3.28], [8.95, 6.798, 5.276], [10.476, 7.314, 7.3], [4.983, 7.641, 6.426], [3.382, 0.663, 9.587], [9.904, 2.494, 7.542], [4.559, 6.286, 4.108], [4.813, 0.646, 1.379], [10.257, 4.454, 5.792], [2.07, 11.248, 2.292], [6.358, 3.2, 9.056], [2.551, 5.586, 6.312], [9.477, 7.777, 9.748], [7.106, 3.129, 0.485], [0.461, 9.483, 9.736], [4.842, 7.703, 9.016], [2.224, 2.275, 3.328], [10.517, 0.483, 9.145], [2.723, 1.595, 5.959], [8.418, 7.94, 0.878], [6.419, 6.213, 0.292], [2.898, 2.48, 0.552], [9.556, 11.232, 4.332], [0.334, 6.783, 4.724], [1.631, 6.54, 2.193], [6.411, 9.898, 6.177], [9.382, 9.271, 6.027], [5.856, 11.189, 3.703], [3.016, 10.12, 0.336], [7.774, 7.734, 7.482], [0.524, 0.118, 0.225], [4.329, 4.404, 1.857], [1.156, 10.02, 4.808], [3.084, 8.685, 2.708], [3.454, 10.914, 4.446], [5.326, 1.146, 6.33], [5.284, 8.822, 4.028], [5.311, 10.526, 8.718], [4.457, 4.084, 10.474], [7.777, 9.389, 3.936], [2.986, 10.17, 6.956], [9.59, 5.958, 2.996], [0.706, 9.095, 1.564], [9.359, 10.125, 10.861]], "Si": [[4.474, 7.658, 4.844], [3.553, 3.939, 0.546], [10.059, 2.032, 9.082], [1.566, 10.331, 1.024], [8.562, 8.685, 10.708], [2.104, 6.495, 0.657], [7.134, 2.434, 10.276], [9.269, 9.681, 4.47], [2.641, 9.839, 5.44], [6.4, 9.917, 4.585], [4.835, 3.719, 8.979], [9.095, 7.786, 6.627], [9.471, 1.239, 3.285], [10.868, 3.034, 6.382], [10.798, 10.664, 10.298], [10.106, 6.98, 4.11]]}}, "structure_relaxed_by_dft": {"cubic_cell_side_angstrom": 11.221, "positions_angstrom": {"Hf": [[1.325, 8.083, 3.221], [4.461, 1.517, 4.537], [0.045, 4.567, 10.77], [1.271, 0.843, 4.373], [0.088, 7.531, 9.244], [8.473, 4.519, 4.374], [3.953, 0.515, 7.635], [5.346, 7.687, 10.97], [1.306, 1.961, 1.555], [8.127, 5.877, 1.125], [3.566, 6.81, 7.611], [6.172, 8.855, 7.9], [6.567, 1.607, 1.673], [4.62, 11.121, 10.649], [5.407, 4.545, 3.577], [0.564, 5.754, 6.778], [3.062, 3.58, 6.559], [4.217, 10.143, 2.364]], "O": [[6.766, 4.481, 5.172], [8.63, 2.141, 9.82], [6.301, 1.17, 10.673], [1.713, 7.359, 7.897], [8.94, 2.652, 3.932], [11.02, 1.249, 2.853], [0.761, 6.723, 10.979], [4.159, 3.546, 4.955], [10.16, 8.538, 3.609], [5.356, 9.375, 0.832], [0.209, 5.425, 8.76], [4.376, 4.999, 8.0], [1.027, 3.662, 6.901], [4.057, 2.637, 8.073], [3.466, 7.18, 0.203], [11.193, 2.843, 9.815], [0.278, 3.542, 1.25], [2.888, 8.166, 5.118], [7.241, 4.97, 2.736], [8.356, 0.888, 2.126], [11.174, 1.835, 5.415], [7.024, 8.771, 9.934], [2.275, 4.885, 0.135], [9.434, 5.074, 11.156], [5.775, 2.506, 3.243], [8.886, 6.765, 5.232], [10.408, 7.25, 7.281], [4.962, 7.639, 6.38], [3.319, 0.705, 9.509], [9.854, 2.507, 7.558], [4.542, 6.284, 4.062], [4.777, 0.647, 1.388], [10.195, 4.448, 5.791], [2.039, 11.143, 2.301], [6.463, 3.345, 9.029], [2.552, 5.562, 6.287], [9.43, 7.741, 9.709], [7.148, 3.197, 0.542], [0.474, 9.425, 9.743], [4.79, 7.72, 8.969], [2.334, 2.152, 3.356], [10.471, 0.447, 9.104], [2.672, 1.572, 5.989], [8.35, 7.863, 0.882], [6.384, 6.151, 0.218], [2.924, 2.438, 0.555], [9.537, 11.2, 4.32], [0.317, 6.746, 4.714], [1.638, 6.452, 2.191], [6.385, 9.897, 6.159], [9.348, 9.223, 6.005], [5.819, 11.176, 3.66], [2.995, 10.094, 0.309], [7.711, 7.697, 7.451], [0.499, 0.11, 0.253], [4.312, 4.401, 1.842], [1.112, 9.968, 4.845], [3.083, 8.609, 2.68], [3.411, 10.838, 4.442], [5.261, 1.128, 6.216], [5.256, 8.823, 4.004], [5.299, 10.538, 8.7], [4.484, 4.005, 10.432], [7.74, 9.373, 3.917], [3.014, 10.067, 6.951], [9.556, 5.917, 2.957], [0.697, 9.001, 1.549], [9.313, 10.074, 10.852]], "Si": [[4.452, 7.649, 4.803], [3.562, 3.905, 0.529], [10.048, 2.007, 9.081], [1.543, 10.251, 1.014], [8.515, 8.635, 10.684], [2.115, 6.454, 0.65], [7.155, 2.529, 10.271], [9.236, 9.648, 4.449], [2.61, 9.773, 5.442], [6.37, 9.925, 4.565], [4.902, 3.753, 8.926], [9.036, 7.738, 6.601], [9.435, 1.256, 3.28], [10.808, 3.031, 6.381], [10.75, 10.606, 10.277], [10.052, 6.946, 4.07]]}}, "run_times": ["melt and quench on the learned potential PET-MAD-S 1.6 (with VASP's single points, to correct its pressure), 4 runs (99 atoms): 6,362 to 6,954 s each on 4 vCPUs (AMD EPYC).", "r²SCAN+rVV10 relaxation in VASP, 6 runs (99 to 102 atoms): 349 to 802 s each on 16 vCPUs (AMD EPYC, Intel Xeon).", "r²SCAN response to a field in VASP, 4 runs (99 to 102 atoms): 686 to 1,959 s each on 16 vCPUs (AMD EPYC, Intel Xeon).", "r²SCAN+rVV10 force constants in VASP, 4 runs (99 to 102 atoms): 441 to 911 s each on 16 vCPUs (AMD EPYC, Intel Xeon).", "r²SCAN+rVV10 elastic constants in VASP, 6 runs (99 to 102 atoms): 809 to 1,372 s each on 16 vCPUs (AMD EPYC, Intel Xeon).", "HSE06 levels in VASP, 4 runs (99 to 102 atoms): 198 to 257 s each on 16 vCPUs (AMD EPYC, Intel Xeon).", "r²SCAN optical spectrum in VASP, 4 runs (99 to 102 atoms): 440 to 832 s each on 16 vCPUs (AMD EPYC, Intel Xeon).", "melt and quench on the learned potential PET-MAD-S 1.6, 2 runs (102 atoms): 4,410 to 4,995 s each on 4 vCPUs (AMD EPYC, Intel Xeon)."]}